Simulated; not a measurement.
{"formula": "LaMgAg2Al2", "space_group": "P-3m1", "property": "optical response and colour of a metal", "method": {"name": "r²SCAN", "program": "dft", "known_error": "In our tests on 21 metals, its reflectance near 633 nm missed the measured one by 4 percentage points in the median, but by 19 to 28 in copper, TiN and AuAl₂, and in an earlier test by 38 in VN."}, "notes": ["The spectrum is that of independent particles, without local fields or spin–orbit coupling. The free electrons' damping isn't calculated, but taken as 0.1 eV. The transitions between bands are smeared by 0.1 eV, and their lifetimes, which would smooth peaks and dips, are left out.", "A reflectance is a flat surface's at normal incidence, and the colour is that of its mirror reflection in daylight. They and ε are means over polarisations. The film is free-standing and has that mean ε, and the sunlight is AM1.5G. The sphere is far smaller than the wavelength, and a value for a range is a mean over photon energy. The dip is the lowest clear local minimum from 390 to 750 nm, and its place is only rough.", "r²SCAN puts the filled d bands of Ag too high, so any transitions from them begin too low, in a true metal by some tenths of an eV. r²SCAN misplaces the f levels of La, so the transitions from or to them are unreliable.", "The lowest plasmon is taken as the first energy at which ε₁ rises through zero with an ε₂ under 2, or under 5 if that zero is sharp. The strongest peak of energy loss can lie far higher. Over 8 eV ε₁ often grazes zero, so the plasmon can be many eV wide, and another zero could have counted. Its energy hasn't been tested against measurement."], "values": {"unscreened_plasma_energy_of_free_electrons_eV": 4.66, "least_unscreened_plasma_energy_over_polarisations_eV": 3.67, "polarisation_of_plasmon_and_onset": "across c", "lowest_plasmon_eV": 11.71, "interband_onset_eV": null, "reflectance_percent": {"450 nm": 54, "550 nm": 52, "633 nm": 47, "650 nm": 47}, "permittivity_at_633_nm": {"ε1": 0.39, "ε2": 14}, "dip_in_reflectance": {"wavelength_nm": 630, "reflectance_percent": 47}, "interband_ε2": {"0.5 eV": 55, "0.75 eV": 43, "1 eV": 31, "1.25 eV": 20, "1.5 eV": 17, "2 eV": 14, "3 eV": 12, "5 eV": 5.6}, "colour_CIELAB": {"L*": 76, "a*": -2, "b*": -2, "C*": 3}, "sunlight_absorbed_by_an_opaque_piece_percent": 40, "daylight_through_a_10_nm_film_percent": 28, "width_of_hyperbolic_range_eV": 0.0, "absorption_of_a_small_sphere_in_water_um2_per_um3": {"400 to 700 nm": 18, "700 to 1350 nm": 6.8}, "mean_interband_ε2_from_800_to_2500_nm": 32}, "structure": {"cell": {"a": 4.507, "c": 7.361}, "sites": [["La", "1a", 0, 0, 0], ["Mg", "1b", 0, 0, 0.5], ["Ag", "2d", "1/3", "2/3", 0.3181], ["Al", "2d", "1/3", "2/3", 0.71]], "relaxed_in": "r²SCAN", "starting_structure": "a calculated one from the Alexandria database"}, "ground_state": {"method": "r²SCAN", "program": "dft", "energy_above_hull_meV_per_atom": 69, "magnetic_order": "none"}, "notes_on_the_results": {"notes": ["The free electrons' plasma energy is 4.66 eV (5.1 across c and 3.7 along c). The plasmon is given for light polarised across c, where the crystal conducts best. That polarisation's ε₁ first rises through zero at 1.86 eV, but with an ε₂ of 11 that is too damped to count as a plasmon. The lowest zero that is sharp, or has little loss, is the plasmon at 11.71 eV.", "Up to 8 eV, the mean ε₂ of the transitions between bands has a local peak of 17 at 2.2 eV. For light polarised across c, the ε₂ of the transitions between bands is already over 1 at 0.3 eV, the lowest energy that is looked at, so no onset is given. A clear window, in which it stays under 1 just above the plasmon, is looked for only where the plasmon lies under 5 eV.", "At 633 nm, by axis, ε is 1.8 + 13i across c and −2.4 + 17i along c. Depending on the polarisation, it reflects 44% across c and 54% along c, a contrast of 10 points.", "Between 0.5 and 5 eV, a small sphere of it in water absorbs with its most prominent peak at 1.76 eV, where its cross-section for each volume is 15 μm² per μm³ and ε is −2.5 + 10i for the polarisation that absorbs most. By 5 eV that cross-section has risen further, to 92. The sphere's plasmon needs ε₁ near −3.5 and a small ε₂.", "From 3.14 eV to 3.88 eV, ε₁ is negative for one polarisation and positive for another, and that is the widest of several such stretches. But to count as hyperbolic it has to be larger in size than ε₂ in both, and no such range is 0.05 eV wide. Within that stretch it comes nearest at 3.48 eV, where ε is −3.8 + 9.9i across c and 2.1 + 10i along c."]}, "run_times": {"this_property": ["r²SCAN single point with independent-particle optics (6 atoms, 576 k-points, 84 bands, k·p interpolation between the k-points): 52 s on 4 vCPUs (Intel Xeon)."]}}